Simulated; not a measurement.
{"formula": "K2Ni3S4", "space_group": "Fddd", "property": "band gap under pressure", "method": {"name": "r²SCAN, from cells of slightly less and more volume with the shape and atoms relaxed, at 0 K", "program": "dft", "known_error": "In our tests of r²SCAN on nine mostly stiff crystals without moments, the gap's dE/d ln V was on average 1.0 eV from the measured one and its dE/dP 7 meV per GPa, though a soft crystal's error per GPa can be many times that."}, "caution": "Some of these results are doubtful; see the notes after them.", "values": {"gap_slope_with_pressure_meV_per_GPa": -6.6, "gap_slope_with_log_volume_eV": 0.17, "least_direct_gap_slope_with_log_volume_eV": 0.13, "hydrostatic_bulk_modulus_GPa": 26.1}, "structure": {"origin_choice": 2, "cell": {"a": 5.717, "b": 10.016, "c": 26.219}, "sites": [["K", "16g", 0.125, 0.125, 0.5458], ["Ni", "8a", 0.125, 0.125, 0.125], ["Ni", "16g", 0.125, 0.125, 0.3744], ["S", "32h", 0.121, 0.2912, 0.0699]], "relaxed_in": "r²SCAN", "starting_structure": "a measured one from the Crystallography Open Database"}, "ground_state": {"method": "r²SCAN", "program": "dft", "energy_above_hull_meV_per_atom": 0, "band_gap_eV": 0.97, "magnetic_order": "none"}, "notes_on_the_results": {"notes": ["With 2% less and more volume (steps of 0.02 in ln V), and the shape and atoms relaxed, the pressure changes by +0.57 and −0.47 GPa, which is a bulk modulus of 26.1 GPa. Each 1% of volume changes a by 0.11%, b by 0.16% and c by 0.73%.", "The r²SCAN gap changes by −3 meV when squeezed and by +4 meV when stretched, so dE/d ln V is 0.17 eV and dE/dP is −6.6 meV per GPa.", "The least direct gap changes by −2 meV when squeezed and by +3 meV when stretched, so its dE/d ln V is 0.13 eV and its dE/dP is −5.0 meV per GPa.", "A slope of under 1 eV in the volume is within the method's error, so even its sign is unsure.", "The remaining notes are on the crystal's structure and ground state.", "At its size, the gap in r²SCAN is typically 20 to 40% too narrow, by our tests, and can be under half the real one."]}, "run_times": {"this_property": ["r²SCAN relaxation in a fixed cell, 6 runs (18 atoms, 120 k-points): from 12 s (1 step) to 28 s (4 steps) on 16 vCPUs (AMD EPYC), summing to 1.8 min.", "r²SCAN single point with band energies, 3 runs (18 atoms, 72 k-points, bands at 47 k-points): 12 to 13 s each on 16 vCPUs (AMD EPYC), summing to 38 s.", "Together these used 39 vCPU-minutes."]}}